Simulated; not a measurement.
{"formula": "La6PtP2S3", "space_group": "C2/m", "property": "Bader charges", "method": {"name": "r²SCAN+rVV10, with Bader's analysis of the density", "program": "our DFT code", "known_error": "In our tests on over 100 crystals, our DFT code's and VASP's mean charges of an element differed by 0.01 e in the median, and by about 0.3 e at most, in perchlorates, where our DFT code's match a calculation with all the electrons."}, "notes": ["A Bader charge is not an oxidation state: in a salt it's usually smaller, and in an alloy it also counts how the atoms share the space.", "Our own script averages the atoms' charges, and gives any maximum of the density on a bond between two like atoms of a non-metal or metalloid to those atoms.", "Electrons between the atoms, as in an electride, count as an atom's unless the density has a maximum there.", "The values leave out spin–orbit coupling."], "caution": "The crystal's structure or ground state is in some doubt; see the notes after the results.", "values": {"mean_charges_e": {"La": 1.64, "Pt": -1.75, "P": -1.82, "S": -1.48}, "mean_basin_volumes_Å3": {"La": 22.4, "Pt": 33.7, "P": 31.4, "S": 29.1}}, "structure": {"cell": {"a": 18.403, "b": 4.186, "c": 8.48, "beta": 103.15}, "sites": [["La", "4i", 0.1679, 0, 0.0884], ["La", "4i", 0.1681, 0, 0.5807], ["La", "4i", 0.499, 0, 0.7513], ["Pt", "2a", 0, 0, 0], ["P", "4i", 0.3335, 0, 0.6659], ["S", "2c", 0, 0, 0.5], ["S", "4i", 0.3323, 0, 0.1663]], "relaxed_in": "r²SCAN+rVV10", "starting_structure": "a calculated one from the Alexandria database"}, "ground_state": {"method": "r²SCAN+rVV10", "program": "our DFT code", "energy_above_hull_meV_per_atom": 51, "magnetic_order": "ferromagnetic", "kind_of_order_is_decided_in_this_method": false}, "notes_on_the_results": {"notes": ["The remaining notes are on the crystal's structure and ground state.", "The magnetic order is undecided, since a rougher run with opposed spins, which are slight within the atomic spheres, ended near or below parallel spins and wasn't followed up. DFT often gives a metal weak moments that the real one lacks, so this one's may not be real.", "The moments vanish in a run with spin–orbit coupling, so the magnetic order that is given may exist only without it."]}, "run_times": {"this_property": ["Our DFT code, r²SCAN+rVV10 single point with Bader charges (12 atoms, 288 k-points, spin-polarised): 64 s on 16 vCPUs (AMD EPYC)."]}}